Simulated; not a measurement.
{"formula": "TiVAl6", "space_group": "P4/mmm", "property": "orbital make-up of the electronic states", "method": {"name": "r²SCAN, with Löwdin's projections of the states", "program": "our DFT code", "known_error": "In our tests on 61 crystals, our DFT code and VASP agreed within 0.05 eV on a centre and 1 point on a share nine times in ten, but another choice of orbitals often changes a share by 10 to 60% of itself, and typically moves a centre by 0.1 eV, or by 0.3 for an early metal's d and 0.7 for a metal's p."}, "notes": ["Our DFT code projects the states on free atoms' orbitals, made orthogonal by Löwdin's method, and our own script averages over energy, so counts and shares are approximate.", "A shell's centre is the mean energy of the middle 80% of its filled states, over all its element's atoms, and its marks are the means around their 10% and 90% points. Its count includes its share of the bonds, so a formally empty shell has one too.", "Energies are from the Fermi level, and states are counted down to −17 eV. A shell may have gaps between its marks, so its centre is a mean and needn't be a level. Weight in a distant band can pull a mark far out, and the centre too.", "Densities of states are of both spins, and are converged to about 5%, except beside narrow peaks and in dips. Those at the Fermi level are averaged over about 0.1 eV, so beside a steep edge they take in its tail.", "The rest of the states lies in shells that aren't named, such as most elements' outer s, or in no orbital, as between the atoms. Most metals' empty p shells aren't projected on, so their neighbours' counts and shares take in part of that weight.", "The remaining notes are on the crystal's structure and ground state.", "r²SCAN can give a metal moments that are too large, or that the real one lacks, and can choose the wrong order."], "caution": "The crystal's structure or ground state is in some doubt; see the notes after the results.", "structure": {"cell": {"a": 3.967, "c": 7.754}, "sites": [["Ti", "1a", 0, 0, 0], ["V", "1b", 0, 0, 0.5], ["Al", "1c", 0.5, 0.5, 0], ["Al", "1d", 0.5, 0.5, 0.5], ["Al", "4i", 0, 0.5, 0.2569]], "relaxed_in": "r²SCAN", "starting_structure": "a calculated one from the Alexandria database"}, "values": {"filled_shells": {"Ti 3d": {"electrons_per_atom": 3.2, "centre_eV": -2.01, "lower_mark_eV": -4.8, "upper_mark_eV": -0.3}, "V 3d": {"electrons_per_atom": 4.2, "centre_eV": -1.64, "lower_mark_eV": -4.2, "upper_mark_eV": -0.3}, "Al 3p": {"electrons_per_atom": 2.2, "centre_eV": -4.2, "lower_mark_eV": -8.4, "upper_mark_eV": -1.3}}, "states_at_the_fermi_level_per_eV_per_atom": 0.43, "mean_states_per_eV_per_atom_in_ranges_from_the_fermi_level": {"−1.5 to 0 eV": 0.44, "−0.3 to 0 eV": 0.51, "0 to 0.3 eV": 0.42, "0 to 1.5 eV": 0.64}, "shares_at_the_fermi_level_percent": {"V 3d": 36, "Al 3p": 26, "Ti 3d": 24, "the rest": 14}, "states_at_the_fermi_level_per_eV_per_atom_of_its_element": {"Ti 3d": 0.8, "V 3d": 1.23, "Al 3p": 0.15}}, "ground_state": {"method": "r²SCAN", "program": "our DFT code", "energy_above_hull_meV_per_atom": 74, "magnetic_order": "ferromagnetic"}, "notes_on_the_results": {"notes": ["Within 1.5 eV of the Fermi level the density of states, per eV and atom and averaged over about 0.1 eV, is highest (0.91) at +1.35 eV. Within 1.5 eV of the Fermi level it is lowest (0.33) at −1.20 eV.", "The remaining notes are on the crystal's structure and ground state.", "Another structure of this formula, one built by analogy with a form of TiTaAl₆, in space group P4/mmm too but with its atoms arranged differently, lies 66 meV per atom below the crystal."]}, "run_times": {"this_property": ["Our DFT code, r²SCAN single point with density of states (8 atoms, 405 k-points, 2,601-point k-mesh for the density of states, spin-polarised): 12 s on 16 vCPUs (AMD EPYC)."]}}